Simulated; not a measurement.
{"formula": "WPt9Al2", "space_group": "P4/mmm", "property": "electric field gradients and quadrupole couplings", "method": {"name": "r²SCAN", "program": "dft", "known_error": "These runs use's own PAW data, which differ from the ground state's."}, "notes": ["The gradients are for atoms at rest. Vzz is the tensor's principal value of largest size. A coupling is the size of eQVzz/h, for the isotope's tabulated quadrupole moment Q (Stone, IAEA, INDC(NDS)-0833, 2021). A site's number counts its element's sites in the structure's order.", "Spin–orbit coupling is left out, which can move the gradients at and beside W and Pt. In our tests it moved some heavy elements' by next to nothing, and Bi's in Bi₂Se₃ by over half."], "caution": "Some of these results are doubtful; see the notes after them.", "structure": {"cell": {"a": 3.912, "c": 11.738}, "sites": [["W", "1a", 0, 0, 0], ["Pt", "1c", 0.5, 0.5, 0], ["Pt", "2e", 0, 0.5, 0.5], ["Pt", "2h", 0.5, 0.5, 0.3323], ["Pt", "4i", 0, 0.5, 0.1641], ["Al", "2g", 0, 0, 0.343]], "relaxed_in": "r²SCAN", "starting_structure": "a calculated one, made by putting other elements into a structure from the Materials Project or the Crystallography Open Database and relaxing it with the learned potential PET-OMat"}, "values": {"sites": {"W": {"Vzz_1e21_V_per_m2": 5.4, "asymmetry": 0.0}, "Pt1": {"Vzz_1e21_V_per_m2": -2.44, "asymmetry": 0.0, "Vzz_axis": "along c"}, "Pt2": {"Vzz_1e21_V_per_m2": -12.1, "asymmetry": 0.13, "Vzz_axis": "at right angles to c"}, "Pt3": {"Vzz_1e21_V_per_m2": -12.2, "asymmetry": 0.0, "Vzz_axis": "along c"}, "Pt4": {"Vzz_1e21_V_per_m2": -11.6, "asymmetry": 0.04, "Vzz_axis": "at right angles to c"}, "Al": {"Vzz_1e21_V_per_m2": 0.16, "asymmetry": 0.0, "isotope": "27Al", "quadrupole_coupling_size_MHz": 0.565, "highest_NQR_line_MHz": 0.17}}}, "ground_state": {"method": "r²SCAN", "program": "dft", "energy_above_hull_meV_per_atom": 28, "magnetic_order": "none"}, "notes_on_the_results": {"notes": ["By Löwdin's projections in the DFT code, Pt2's d orbitals hold 9.01 electrons, and dxy + dx²−y² − (dxz + dyz)/2 − dz² is +0.03, with z along the axis of Vzz; Pt3's d orbitals hold 9.01 electrons, and dxy + dx²−y² − (dxz + dyz)/2 − dz² is +0.04, with z along the axis of Vzz; Pt4's d orbitals hold 8.94 electrons, and dxy + dx²−y² − (dxz + dyz)/2 − dz² is −0.04, with z along the axis of Vzz. These counts move charge from anions to cations, so they compare only between sites with like neighbours, and to about 0.03 electron. A positive imbalance makes Vzz more positive, but uneven p orbitals, which aren't counted, often outweigh it.", "The gradient at Pt1, Pt2, Pt3 and Pt4 is what is left of large parts that cancel.", "At W and Al, a coarser mesh of k-points may change the gradient by up to a quarter, or by 0.04 × 10²¹ V/m² where it is small.", "We haven't compared a gradient at W, Pt1, Pt2, Pt3 and Pt4 with measurement, so the known error doesn't cover it."]}, "run_times": {"this_property": ["r²SCAN single point with electric field gradients (12 atoms, 1,024 k-points): 56 s on 4 vCPUs (Intel Xeon).", "r²SCAN single point with electric field gradients on a coarser k-mesh as a check (12 atoms, 486 k-points): 19 s on 4 vCPUs (Intel Xeon).", "r²SCAN single point (12 atoms, 648 k-points): 32 s on 4 vCPUs (AMD EPYC).", "Together these used 7.1 vCPU-minutes."]}}